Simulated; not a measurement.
{"formula": "Mn3CuN", "space_group": "Pm-3m", "property": "barrier to an atom's migration", "of": {"atom": "Cu", "mechanism": "interstitial", "path": "the easiest"}, "method": {"name": "r²SCAN in a supercell, on paths from nudged elastic bands in the learned potential PET-OMat", "program": "The DFT code, with UPET 0.3.1 and ASE 3.30 for the paths", "known_error": ""}, "notes": ["The barrier is the least energy, above the lowest form of one isolated interstitial, at which the hops that were found join into an endless path. The energy to make the interstitial, its binding to other defects, and zero-point motion are left out.", "The supercell has 80 atoms and repeats every 11.1 Å, with the crystal's lattice held. The interstitial is neutral, since the crystal is a metal.", "The potential's own figures and the hops' lengths come from structures that the learned potential PET-OMat relaxed and DFT didn't. The potential was trained on PBE.", "The search follows a limited number of forms and hops, and can miss a lower path.", "Fixed settings of the search for hops, unless a run says otherwise: BFGS relaxes the defect's forms to 0.015 eV/Å or for 150 steps, whichever comes first. Each hop is first relaxed halfway along, in up to 5 of the roomiest ways past the atoms in between. Only hops that may bear on a barrier, and a few more, get a band, by one of those ways. Another way gets one only if its middle lies below that band's top, so a lower way can be missed. A band starts with 5 to 9 images between its ends, and has springs of 1 eV/Å² and the improved tangent. FIRE moves it to 0.3 eV/Å or for 25 steps, and then, with its top image climbing and looser limits for the others, to 0.04 eV/Å or for 80 steps. A band that passes a resting place is split there. A top image that hasn't settled is then moved on its own, by BFGS. A hop is given up if its ends relax to other places, if over 0.12 eV/Å is left on its top image, or if an atom jumps over 2.2 Å between images. In a larger cell BFGS relaxes each form and saddle to 0.01 eV/Å or for 110 steps, with a saddle kept from moving along its unstable mode, or along its band if none is found. It counts as lost there if its fastest atom's distance to one of its 4 nearest neighbours changes by over 0.3 Å. Any band still running 120 minutes into the search is stopped, and so is any relaxation at 180 minutes.", "Fixed settings of the denser bands in PET-OMat: up to 12 hops that still have no saddle, and may decide the easiest path or the barrier that was asked for, get such bands from two starts, and keep the lower. Those have 7 to 35 images between their ends, whatever number the run has set, and springs of 5 eV/Å². FIRE moves them whole for up to 250 steps, and only then do their top images climb, by BFGS. They are given up 220 minutes into the search, and in this potential the search's other two limits on time are 180 minutes longer than usual.", "Fixed settings of DFT's correction of a hop: it takes up to 10 quasi-Newton steps, which start from the potential's force constants and move no atom over 0.2 Å. They end once the next is predicted to change the energy by under 0.02 eV, or 0.06 after the last that is allowed, and that change is added. A saddle whose first forces reach 0.15 eV/Å (rms) is also tested by a step off it, if any step is left.", "The remaining notes are on the crystal's structure and ground state.", "r²SCAN can give a metal moments that are too large, or that the real one lacks, and can choose the wrong order.", "r²SCAN's large moments on Mn made several metals' volumes over 5% too large in our tests."], "caution": "Some of these results are doubtful; see the notes after them.", "structure": {"cell": {"a": 3.936}, "sites": [["Mn", "3c", 0, 0.5, 0.5], ["Cu", "1a", 0, 0, 0], ["N", "1b", 0.5, 0.5, 0.5]], "relaxed_in": "r²SCAN", "starting_structure": "a calculated one from the Materials Project"}, "values": {"barrier_eV": 0.45, "path_crosses_the_crystal": "along ⟨100⟩, or along a like direction in a separate row", "hops_calculated_in_DFT": [{"between": "two like forms of the interstitial", "atoms_move_by_Å": [1.76, 1.14, 1.04], "saddle_above_the_lowest_form_eV": 0.45}], "neighbours_of_the_atom_that_moves_farthest": {"at_the_limiting_saddle": "4 Mn at 2.29 Å, 4 N at 2.82 Å and 2 Cu at 2.28 Å", "nearest_other_atom_there": "Mn at 3.35 Å", "nearest_Mn_there_had_they_not_moved": "1.97 Å"}, "by_the_learned_potential_alone": {"barrier_without_size_correction_eV": 0.13, "energies_along_the_limiting_hop_without_size_correction_eV": [0.0, 0.04, 0.1, 0.13, 0.08, 0.03, 0.0], "limiting_hop_bows_by_Å": 0.0}}, "ground_state": {"method": "r²SCAN", "program": "dft", "energy_above_hull_meV_per_atom": 24, "magnetic_order": "ferromagnetic", "kind_of_order_is_decided_in_this_method": false}, "notes_on_the_results": {"notes": ["As the potential relaxes it in this supercell, without DFT, the interstitial is a pair of Cu atoms 2.18 Å apart, in place of one on a site of Cu.", "The barrier isn't corrected for the strain between the defect and its periodic copies, which is often worth 0.1 eV. The potential's correction, from a cell of 320 atoms (15.7 Å), wasn't applied, since the potential misses r²SCAN's energy for a form or saddle here by over 0.2 eV. With the larger cell's energies, the potential's own barrier would go from 0.13 to 0.20 eV. No elastic band was run there, and its forms and saddles were only relaxed again, so one of them may have turned into another.", "The supercell's net moment is 171.1 μB with the interstitial at rest, and 171.3 at the saddle. Each was started from one pattern of spins, and other states of the spins or orbitals, which weren't searched, could shift the barrier.", "On the potential's interstitial and saddle, r²SCAN found forces of 0.21 eV/Å (rms). Relaxing them in r²SCAN moved atoms by up to 0.11 Å. That took 5 steps for the interstitial and 2 steps for the saddle.", "Of 3 candidate hops, the potential has a finished band for each. With no correction for the cell's size, it has the limiting hop's top at 0.13 eV. The lowest hop that this calculation left to the potential is one in which the interstitial only turns in place, 2 atoms moving by 1.61 and 1.47 Å, with its top at 0.78 eV.", "Joining hops into one network in all three directions takes 1.02 eV, by a calculation that rests partly on structures which only the potential relaxed.", "To the potential this lattice is stretched, with a mean tension of 4.3 GPa, which can shift its own values. PET-OMat takes no spins as input, and learned mostly from parallel ones.", "In the supercell the potential has 0.13 eV for the saddle that limits its own easiest path, and on the same structures, with no atom moved, a second potential, MACE-MPA-0, has 0.06 eV.", "The remaining notes are on the crystal's structure and ground state.", "Learned potentials relaxed some other structures of this formula and put them higher, and DFT didn't calculate them, so one may still be lower.", "The magnetic order is undecided, since the lowest states are too close to rank with confidence."]}, "run_times": {"this_property": ["The learned potential PET-OMat, relaxations and nudged elastic bands for an interstitial's hops, then single points of the smaller cell in MACE-MPA-0 (81 atoms, at least 3 paths, minima and saddles relaxed again with 321 atoms): 5.7 min on 16 vCPUs (AMD EPYC).", "The learned potential PET-OMat, finite-difference Hessian to precondition DFT's steps, 2 runs (81 atoms): 73 to 78 s each on 4 vCPUs (AMD EPYC).", "r²SCAN single point, 10 runs (81 atoms, 4×4×4 k-mesh, spin-polarised): 4.2 to 7.0 min each on 16 vCPUs (AMD EPYC), summing to 50 min.", "Together these used 15 vCPU-hours."]}}